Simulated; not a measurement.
{"fragment": "Cl", "formula": "Cl", "covered_by": "(EtCp)*, 3 in the cell, or 1.9 a nm²", "abbreviations": {"EtCp": "ethylcyclopentadienyl, C7H9"}, "face": "NiSi(111)", "about": "Part of a network of reactions for the thermal atomic layer deposition of NiSi on itself. The slab was cut from the crystal at rev-vdW-DF2's lattice (a = 5.156, b = 3.364, c = 5.600 Å), and is 8.2 Å thick, with its lowest 57% of atoms held and Ni and Si outermost. In rev-vdW-DF2 it had the lowest surface energy, by only 1 to 3%, of 39 endings of 9 low-index faces that aren't polar, each in its smallest cell, at chemical potentials midway between those of the film's equilibria with its two neighbouring solids. In rev-vdW-DF2's tests of this slab with Cl, CO and an adatom, a finer k-mesh than the energies' moved an energy of adsorption by up to 0.01 eV (0.8%), a wider cell (where the site was the same) by 0.009 eV (0.7%), and more held layers by 0.03 eV (2.3%), where the percentages are of those energies' mean size.", "method": "Plane-wave PAW DFT in our DFT code. rev-vdW-DF2 made the structures and vibrations, from starts that learned potentials proposed, and r²SCAN+rVV10, optB88-vdW and RPBE are single points on those structures. optB88-vdW is close kin to rev-vdW-DF2, so their agreement shows little. RPBE has no dispersion, so it binds large fragments too weakly, to the slab and to each other. A star marks what is adsorbed. Energies are electronic, with no zero-point energy unless they say so. PET-MAD ran with D3 dispersion. The slab is Ni56Si64, with its lowest 68 atoms held, in a cell of 1.54 nm² by 27.5 Å, with a dipole correction. Its k-mesh is 2×2 shifted for structures and 3×3 shifted for energies, which are extrapolated from a Gaussian smearing of 0.2 eV. Each energy had a search for lower electronic states. rev-vdW-DF2's also tested for a magnet, and the other methods have spin only where it found one. In a bond or a structure the slab's atoms are marked (s) and the layer's (l), and z is from the slab's highest atom under the layer alone. Atoms count as bonded within 1.22 times the sum of their covalent radii plus 0.1 Å, and hollows of different stacking aren't told apart. Wavenumbers are with the slab held still, so by the reduced mass the stretch of a bond to one of its atoms is too low, by up to about half where that atom is much the lighter. The layer is held still too, so the stretch of a heavy atom's bond to one of its light atoms can be several times too low. The layer's copies are spectators, and whatever the equation names is added to them. Every structure has that same count, which stay whole on the slab but are arranged anew, and its energy is taken against the layer alone, as its own search arranged it, which needn't be the lowest way. What is added can squeeze the spectators into the rest of a small cell, which can cost more than on a wide face at this coverage. Only a metal atom that is added, bare or in a complex, may bond to spectators, and not if one of its ligands is their like. Any other bond to one counts as another species, and so as another step. Whether such a layer would form, or last at a process's temperature, isn't tested here.", "the_layer_alone_in_rev-vdW-DF2": {"copies_by_their_bonds": {"C to 1 Si (×3)": 3}}, "known_errors": ["Against 9 binding energies of H, O and small molecules on Ru, Rh and Ir, derived from measurements, the mean absolute error was 0.33 eV (29% of the mean size) in rev-vdW-DF2, 0.49 (43%) in r²SCAN+rVV10, 0.33 (29%) in optB88-vdW and 0.29 (25%) in RPBE. In rev-vdW-DF2, all of them were too strong. RPBE's error is mostly that of NH₃ and two alkanes, which it binds too weakly or not at all. In rev-vdW-DF2, 7 differences between them of over 0.2 eV (0.61 on average) were 25% off, and 100% had the right sign. So rev-vdW-DF2 missed our pass mark (0.2 eV and 25%, with differences under 50% off and 85% right in sign). Trends between faces are barely tested. No measured case had a halogen, a precursor or a large ligand, or was on Mo or a compound.", "That check is of clean faces. Among spectators only two values were checked, water's binding among O on Ru and CO's barrier to burning among O on Rh (with 0.44 of a layer, against the measured 0.5), and the mean absolute error was 0.18 eV (20% of the mean size) in rev-vdW-DF2, 0.33 (37%) in r²SCAN+rVV10, 0.18 (21%) in optB88-vdW and 0.27 (30%) in RPBE. These are too few for a pass.", "A lower arrangement may exist. A fragment that is no step's reactant has seldom had such a start.", "Of 161 random states and tops on covered faces, a search twice as long from another seed found one lower by over 0.1 eV for 29 (18%), by 1.12 eV at most, and only a higher one for 25. It found one for 1 of the 2 that had none.", "In 14 random cases with no spin in the narrower cells, VASP's r²SCAN+rVV10 gave the saddles' heights over their two ends within 0.008 eV of this program's on average (1.0% of their mean size), and 0.04 eV at worst."], "search": "The learned potential PET-MAD relaxed 64 starts, and then 32 changes to the lowest. Some were set aside, as it bonded to a spectator (2 starts). Another learned potential relaxed the lowest again. DFT relaxed 4 of the proposed structures.", "reaction": "Cl(g) → Cl*", "its_energy_eV": {"covered": {"rev-vdW-DF2": -3.93, "r²SCAN+rVV10": -4.07, "optB88-vdW": -3.94, "RPBE": -3.55, "range": "0.52 eV, 13% of their mean size (0.14 eV without RPBE)", "signs": "agree"}, "clean": {"rev-vdW-DF2": -3.84, "r²SCAN+rVV10": -3.98, "optB88-vdW": -3.82, "RPBE": -3.45}}, "rise_from_the_clean_face_eV": {"rev-vdW-DF2": -0.09, "r²SCAN+rVV10": -0.1, "optB88-vdW": -0.12, "RPBE": -0.1, "range": "0.03 eV, 29% of their mean size (0.03 eV without RPBE)", "signs": "agree"}, "in_rev-vdW-DF2": {"bonded": "Cl to 1 Si", "bonded_on_the_clean_face": "Cl to 1 Si", "bonds_to_the_slab_Å": {"Cl1–Si(s)": [2.13]}, "bader_charge_e": -0.75, "work_function_eV": {"the_layer_alone": 3.83, "with_it": 4.0}, "to_the_nearest_spectators_Å": ["Cl1–H(l) 2.99", "Cl1–H(l) 3.19", "Cl1–H(l) 4.54"], "structure_Å": "Cl1 0.00 0.00 2.07; Si(s) 0.25 -0.40 -0.01; H(l) -1.85 2.09 3.15; H(l) 1.84 2.61 2.05; H(l) 3.06 -3.36 2.04"}, "notes": ["Some of the clean face's values are from a cell of another width."], "run_times": ["a search for a fragment's layers with the learned potential PET-MAD (200 atoms): 2,948 s on 16 vCPUs (AMD EPYC).", "anneals by molecular dynamics, and relaxations with a learned potential, and not DFT (168 atoms): 89 s on one shared H100.", "relaxations with a learned potential, and not DFT, 2 runs (168 to 169 atoms): 2 to 3 s each on one shared H100.", "rev-vdW-DF2 relaxation of a slab in our DFT code, 8 runs (168 to 169 atoms): 192 to 651 s each on 16 vCPUs (AMD EPYC, Intel Xeon).", "rev-vdW-DF2 single point on a slab in our DFT code, with a search for lower electronic states, 3 runs (168 to 169 atoms): 46 to 877 s each on 16 vCPUs (AMD EPYC).", "a search for a fragment's poses with the learned potential PET-MAD (121 atoms): 130 s on 16 vCPUs (AMD EPYC).", "a search for a fragment's poses among spectators with the learned potential PET-MAD (169 atoms): 845 s on 16 vCPUs (AMD EPYC).", "r²SCAN+rVV10 single point on a slab in our DFT code, with a search for lower electronic states, 2 runs (168 to 169 atoms): 475 to 1,156 s each on 16 vCPUs (AMD EPYC, Intel Xeon).", "optB88-vdW single point on a slab in our DFT code, with a search for lower electronic states, 2 runs (168 to 169 atoms): 131 to 283 s each on 16 vCPUs (AMD EPYC).", "RPBE single point on a slab in our DFT code, with a search for lower electronic states, 2 runs (168 to 169 atoms): 115 to 120 s each on 16 vCPUs (AMD EPYC, Intel Xeon).", "rev-vdW-DF2 force constants of an adsorbate by finite differences in our DFT code (169 atoms): 296 s on 16 vCPUs (Intel Xeon)."]}